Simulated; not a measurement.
{"material": "amorphous SiO₂/largely crystalline HfO₂ with an oxide layer of 75% Ga and 25% Ti", "family": "dipole layers between amorphous silica and largely crystalline hafnia", "design": {"dopant": "Ga", "codopant": "Ti", "share": 25}, "added_cations_1e14_per_cm2": {"Ga": 5.44, "Ti": 1.81}, "method": "Learned potentials made this structure. NEP89 quenched the two films, and PET-MAD relaxed them, and then, with every mass set to 25 u, melted the middle of the stack at 5000 K, held it at 3200 K for 4.5 ps, cooled it to 1400 K in 9 ps and then to 100 K, and relaxed it. r²SCAN at 500 eV (PAW, Γ point, dipole correction) then relaxed it for up to 12 steps, towards 0.12 eV/Å. Atoms tagged 0 stayed where the potentials put them, and those tagged 2 moved as one body. The undoped stacks' and crystalline oxides' values were calculated beforehand in the DFT code, with the same PAW files. A threshold shift is the vacuum step of a blank, which is the same stack with a layer of HfO₂, less this stack's.", "check_against_measurements": "This method missed its check: for six elements, differences between mean shifts were 0.32 V off, where 0.25 was allowed and predicting no change gives 0.44. That supports a large change's direction, and not its size. The other quantities are unchecked. No measured shift was compared for Ga. Measured with Ti alone, in other stacks: about +0.25 V for 1 nm of its oxide (Maeng et al., Applied Physics Letters 96, 082905, 2010).", "limits": "There is no silicon channel, gate metal or fixed charge, and the layer was put at the interface by hand. The potentials have no explicit long-range electrostatics. PET-MAD's energies favour large dipoles more than r²SCAN's do, so it probably exaggerates differences between layers. The slab's free faces can set its gap. The melt's height is fixed by an assumed volume for each oxide, which the added thickness mostly repeats.", "note": "This is one small glass. Its step scatters from glass to glass by 0.6 to 1.2 V, depending on the layer, so only the mean of many is a prediction. A state's shares are as the DFT code divides it among the atoms, and another division would give other shares.", "zero_of_the_shifts": "The blank only adds HfO₂ to HfO₂, which should shift nothing, yet its vacuum step lies 0.26 ± 0.05 V from that of the stack with no layer, for an unknown cause. So the zero of these shifts is unsure by about that much, and those from the blank were mostly more negative than the measured ones.", "threshold_shift_of_all_cells_V": {"mean": 0.077, "standard_error": 0.066, "cells": 128, "mean_from_the_stack_with_no_layer": 0.342}, "r2SCAN": {"vacuum_step_hafnia_less_silica_eV": -1.279, "slab_gap_eV": 3.634, "highest_filled_state_shares": {"O": 0.94, "Si": 0.0, "Hf": 0.05, "Ga": 0.0, "Ti": 0.01}, "lowest_empty_state_shares": {"O": 0.21, "Si": 0.0, "Hf": 0.05, "Ga": 0.0, "Ti": 0.72}, "threshold_shift_V": 0.224, "largest_force_left_eV_per_angstrom": 0.093, "dopants": {"Ga": {"effective_coordination_number": 3.96, "oxygen_bond_angstrom": 1.873, "share_of_its_oxygens_on_Si": 0.32, "share_of_its_oxygens_on_Hf": 0.64}, "Ti": {"effective_coordination_number": 4.65, "oxygen_bond_angstrom": 1.903, "share_of_its_oxygens_on_Si": 0.09, "share_of_its_oxygens_on_Hf": 0.82}}, "Si_O_Si_bridges": 44, "oxygens_on_one_Si": 8, "O_O_bonds": 0}, "structure_from_the_learned_potentials": {"cell_angstrom": [10.5, 10.5, 29.0], "elements": "O Si O O O Si Si Si Si O O Si O O Si O O Si O O O Si O O O O O Si Si Si O O O O O Si O Si O Si O O O Si Si O O O Si Si O O Si O Si O O O O O O Si O O Si O O O O O O Si Hf O O Hf O Hf O Hf O O Hf O Hf O O O O O Hf Hf Hf O O Hf O O O Hf O Hf O Hf O O O O Hf Hf Hf Hf O Hf O O O Hf O O O O O Hf O Hf O O O O Hf O O O O Hf O O O O O Hf O O O O O Ga O O O O O O O O Ga Ga Ti O O Ti Ga Ga Ga", "tags": "000101101000011110101101111000110100010111000001100111101000011001010111222211211122221111112221221122221111221112222112212122111112211121222211111111111111111111111", "positions_angstrom": [[9.705, 2.914, 5.445], [5.353, 4.503, 6.856], [2.316, 9.972, 5.97], [6.445, 3.833, 10.839], [0.91, 6.389, 7.786], [9.439, 6.082, 12.118], [2.343, 0.981, 14.656], [0.956, 6.766, 6.186], [1.792, 7.044, 12.173], [6.154, 0.969, 8.052], [7.594, 1.298, 5.883], [10.492, 2.656, 8.596], [0.578, 3.699, 7.5], [7.423, 8.673, 10.386], [5.396, 3.553, 12.078], [1.806, 6.86, 10.489], [1.88, 10.184, 10.55], [9.18, 1.547, 6.222], [5.49, 10.361, 10.35], [6.654, 5.392, 6.477], [1.614, 2.882, 11.185], [1.654, 9.995, 12.162], [1.204, 1.643, 8.973], [0.017, 10.08, 12.429], [8.206, 6.093, 13.138], [5.951, 2.121, 12.6], [10.13, 4.594, 12.127], [7.882, 5.614, 7.482], [3.874, 9.891, 6.506], [2.011, 6.292, 8.971], [0.202, 7.003, 12.538], [6.314, 6.329, 10.039], [5.508, 2.968, 6.339], [2.723, 6.17, 13.157], [10.183, 0.298, 5.872], [0.75, 9.684, 6.435], [4.953, 0.424, 5.804], [7.68, 7.192, 9.799], [9.308, 1.839, 7.82], [2.98, 3.244, 10.212], [9.876, 0.204, 10.011], [3.946, 3.735, 11.418], [0.666, 5.363, 5.363], [6.073, 1.426, 6.486], [3.725, 6.947, 6.669], [9.153, 5.271, 6.638], [5.13, 4.514, 8.477], [2.42, 4.591, 9.352], [0.06, 3.278, 11.357], [10.303, 4.247, 6.179], [4.221, 5.457, 6.211], [9.904, 3.374, 9.883], [0.88, 0.115, 9.372], [6.169, 9.393, 12.779], [6.324, 4.769, 9.564], [3.804, 10.355, 8.071], [9.634, 2.049, 12.08], [2.442, 7.147, 5.733], [4.506, 8.368, 6.432], [0.769, 9.697, 8.069], [0.193, 8.203, 5.97], [6.665, 9.774, 11.314], [7.597, 3.336, 17.991], [7.91, 7.113, 8.133], [4.909, 0.551, 9.02], [2.255, 8.564, 12.498], [7.689, 4.542, 8.703], [3.925, 1.964, 9.545], [3.37, 6.848, 8.265], [2.362, 0.607, 13.065], [8.931, 6.539, 10.616], [9.515, 0.47, 11.545], [0.861, 6.53, 23.198], [0.852, 2.528, 21.63], [0.86, 5.053, 21.814], [4.359, 1.276, 23.21], [9.612, 3.627, 16.675], [9.598, 10.161, 18.24], [2.61, 5.379, 23.63], [1.128, 2.277, 19.512], [2.737, 1.272, 19.76], [7.475, 6.056, 16.446], [6.108, 3.939, 22.104], [6.111, 0.128, 23.637], [0.857, 1.273, 23.21], [7.857, 10.306, 21.816], [5.914, 1.659, 16.042], [2.702, 7.063, 16.287], [2.544, 8.899, 20.061], [2.937, 6.65, 19.038], [6.391, 4.962, 18.011], [4.246, 2.637, 19.503], [7.859, 6.529, 23.201], [4.355, 7.777, 21.623], [0.859, 10.308, 21.809], [6.902, 5.358, 14.449], [2.607, 2.57, 23.585], [7.854, 2.529, 21.625], [4.079, 9.296, 17.86], [7.751, 2.502, 16.089], [6.111, 7.819, 23.578], [7.858, 1.278, 23.209], [4.36, 10.304, 21.822], [2.609, 3.938, 22.109], [9.693, 3.51, 19.789], [0.9, 8.877, 17.844], [2.568, 3.803, 20.012], [0.582, 5.901, 18.358], [6.108, 9.191, 22.106], [9.608, 9.194, 22.095], [5.494, 0.322, 17.476], [2.554, 5.268, 17.602], [7.985, 8.329, 14.891], [4.359, 6.524, 23.205], [2.602, 7.822, 23.576], [9.601, 2.574, 23.586], [7.854, 7.779, 21.616], [1.055, 7.643, 19.442], [6.106, 3.766, 19.972], [9.61, 5.384, 23.628], [4.358, 5.053, 21.815], [7.971, 0.879, 14.514], [9.609, 7.824, 23.566], [4.336, 8.08, 19.473], [4.355, 2.525, 21.625], [2.607, 9.19, 22.101], [5.842, 6.84, 18.646], [4.388, 4.268, 18.05], [6.107, 4.052, 16.068], [6.144, 8.948, 20.006], [7.69, 7.647, 19.465], [9.61, 0.13, 23.626], [6.109, 5.378, 23.629], [9.625, 8.58, 19.808], [2.516, 10.14, 15.531], [7.804, 2.092, 19.539], [2.604, 0.127, 23.629], [9.371, 0.793, 19.837], [7.858, 5.056, 21.813], [0.861, 7.778, 21.612], [6.106, 2.57, 23.58], [9.607, 3.941, 22.109], [5.971, 9.507, 15.962], [3.358, 4.649, 15.765], [1.608, 3.443, 17.724], [8.219, 5.779, 18.943], [7.901, 0.361, 11.683], [6.957, 9.833, 14.371], [4.047, 1.783, 17.569], [0.948, 1.765, 14.958], [0.419, 1.15, 17.816], [3.549, 2.054, 14.907], [5.446, 6.763, 15.01], [5.971, 1.202, 19.279], [7.967, 3.494, 14.296], [8.016, 8.632, 17.742], [7.684, 2.07, 13.127], [2.506, 8.872, 16.786], [6.995, 7.853, 16.212], [5.506, 4.646, 13.257], [8.06, 0.868, 17.528], [4.419, 3.01, 16.16], [3.643, 6.269, 14.762], [0.567, 2.505, 16.52], [9.632, 4.688, 18.313]]}, "structure_after_r2SCAN": {"cell_angstrom": [10.5, 10.5, 29.0], "elements": "O Si O O O Si Si Si Si O O Si O O Si O O Si O O O Si O O O O O Si Si Si O O O O O Si O Si O Si O O O Si Si O O O Si Si O O Si O Si O O O O O O Si O O Si O O O O O O Si Hf O O Hf O Hf O Hf O O Hf O Hf O O O O O Hf Hf Hf O O Hf O O O Hf O Hf O Hf O O O O Hf Hf Hf Hf O Hf O O O Hf O O O O O Hf O Hf O O O O Hf O O O O Hf O O O O O Hf O O O O O Ga O O O O O O O O Ga Ga Ti O O Ti Ga Ga Ga", "tags": "000101101000011110101101111000110100010111000001100111101000011001010111222211211122221111112221221122221111221112222112212122111112211121222211111111111111111111111", "positions_angstrom": [[9.705, 2.914, 5.445], [5.353, 4.503, 6.856], [2.316, 9.972, 5.97], [6.425, 3.783, 10.816], [0.91, 6.389, 7.786], [9.463, 6.059, 12.069], [2.315, 0.992, 14.442], [0.956, 6.766, 6.186], [1.784, 7.022, 12.127], [6.154, 0.969, 8.052], [7.594, 1.298, 5.883], [10.492, 2.656, 8.596], [0.578, 3.699, 7.5], [7.465, 8.655, 10.356], [5.352, 3.487, 12.03], [1.768, 6.879, 10.456], [1.884, 10.096, 10.477], [9.18, 1.547, 6.222], [5.492, 10.321, 10.313], [6.654, 5.392, 6.477], [1.606, 2.848, 11.155], [1.664, 9.935, 12.082], [1.204, 1.643, 8.973], [0.033, 10.036, 12.382], [8.187, 6.067, 13.025], [5.888, 2.045, 12.528], [10.153, 4.574, 12.114], [7.882, 5.614, 7.482], [3.874, 9.891, 6.506], [2.011, 6.292, 8.971], [0.203, 6.986, 12.527], [6.351, 6.304, 10.069], [5.508, 2.968, 6.339], [2.744, 6.103, 13.019], [10.183, 0.298, 5.872], [0.75, 9.684, 6.435], [4.953, 0.424, 5.804], [7.71, 7.167, 9.79], [9.308, 1.839, 7.82], [2.959, 3.228, 10.179], [9.874, 0.203, 9.984], [3.916, 3.717, 11.378], [0.666, 5.363, 5.363], [6.073, 1.426, 6.486], [3.725, 6.947, 6.669], [9.153, 5.271, 6.638], [5.13, 4.514, 8.477], [2.404, 4.589, 9.345], [0.062, 3.254, 11.346], [10.303, 4.247, 6.179], [4.221, 5.457, 6.211], [9.898, 3.375, 9.877], [0.876, 0.113, 9.354], [6.144, 9.349, 12.7], [6.325, 4.753, 9.564], [3.804, 10.355, 8.071], [9.636, 2.016, 12.041], [2.442, 7.147, 5.733], [4.506, 8.368, 6.432], [0.769, 9.697, 8.069], [0.193, 8.203, 5.97], [6.671, 9.738, 11.256], [7.551, 3.288, 17.794], [7.91, 7.113, 8.133], [4.909, 0.551, 9.02], [2.265, 8.527, 12.49], [7.689, 4.542, 8.703], [3.921, 1.949, 9.528], [3.37, 6.848, 8.265], [2.41, 0.598, 12.869], [8.989, 6.518, 10.56], [9.526, 0.44, 11.522], [0.747, 6.444, 22.926], [0.739, 2.442, 21.358], [0.747, 4.967, 21.542], [4.245, 1.19, 22.938], [9.525, 3.576, 16.432], [9.516, 10.09, 17.987], [2.497, 5.294, 23.358], [0.981, 2.193, 19.234], [2.595, 1.203, 19.483], [7.478, 5.992, 16.258], [5.994, 3.853, 21.832], [5.997, 0.042, 23.364], [0.743, 1.187, 22.938], [7.743, 10.221, 21.544], [5.847, 1.608, 15.842], [2.651, 7.04, 16.082], [2.435, 8.825, 19.787], [2.833, 6.573, 18.806], [6.286, 4.885, 17.845], [4.108, 2.552, 19.245], [7.745, 6.443, 22.929], [4.242, 7.691, 21.35], [0.745, 10.222, 21.536], [6.89, 5.306, 14.314], [2.494, 2.484, 23.312], [7.74, 2.444, 21.352], [3.982, 9.256, 17.62], [7.687, 2.449, 15.907], [5.998, 7.733, 23.306], [7.744, 1.192, 22.936], [4.246, 10.218, 21.549], [2.495, 3.852, 21.836], [9.592, 3.455, 19.54], [0.799, 8.82, 17.583], [2.441, 3.732, 19.742], [0.469, 5.838, 18.102], [5.995, 9.105, 21.834], [9.494, 9.108, 21.822], [5.417, 0.266, 17.27], [2.451, 5.199, 17.381], [7.97, 8.286, 14.719], [4.246, 6.438, 22.933], [2.489, 7.736, 23.303], [9.487, 2.488, 23.314], [7.741, 7.693, 21.343], [0.949, 7.577, 19.182], [5.986, 3.729, 19.709], [9.496, 5.298, 23.356], [4.244, 4.967, 21.543], [7.966, 0.84, 14.393], [9.495, 7.739, 23.293], [4.226, 8.012, 19.204], [4.242, 2.44, 21.353], [2.494, 9.104, 21.828], [5.751, 6.794, 18.357], [4.282, 4.192, 17.827], [6.056, 4.01, 15.906], [6.033, 8.885, 19.73], [7.594, 7.592, 19.216], [9.496, 0.044, 23.354], [5.995, 5.292, 23.357], [9.529, 8.527, 19.566], [2.455, 10.162, 15.334], [7.734, 1.998, 19.293], [2.49, 0.042, 23.357], [9.358, 0.745, 19.584], [7.744, 4.971, 21.541], [0.747, 7.693, 21.34], [5.992, 2.484, 23.307], [9.493, 3.855, 21.837], [5.926, 9.443, 15.792], [3.308, 4.622, 15.568], [1.526, 3.369, 17.463], [8.115, 5.719, 18.759], [7.901, 0.34, 11.636], [6.945, 9.806, 14.265], [3.957, 1.707, 17.322], [0.909, 1.776, 14.664], [0.29, 1.098, 17.491], [3.515, 2.062, 14.677], [5.439, 6.738, 14.877], [5.867, 1.159, 19.067], [7.91, 3.443, 14.118], [7.962, 8.576, 17.515], [7.646, 2.008, 12.974], [2.415, 8.848, 16.543], [6.947, 7.772, 16.01], [5.443, 4.584, 13.2], [7.934, 0.795, 17.348], [4.368, 2.974, 15.961], [3.645, 6.229, 14.615], [0.492, 2.477, 16.234], [9.509, 4.64, 18.062]]}, "run_times": ["melt and quench of 2 cells with the learned potential PET-MAD, 64 runs (165 atoms): 2,139 to 5,651 s each on 4 vCPUs (AMD EPYC, Intel Xeon).", "r²SCAN relaxation, 128 runs (165 atoms): 107 to 778 s each on 16 vCPUs (AMD EPYC, Intel Xeon).", "HSE06 single point, 4 runs (165 atoms): 545 to 797 s each on 16 vCPUs (AMD EPYC)."]}